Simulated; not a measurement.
{"formula": "NaBaPS4", "space_group": "P2_1/m", "property": "spin–orbit splittings at the band edges", "method": {"name": "r²SCAN with spin–orbit coupling", "program": "dft", "known_error": "In our tests on 11 semiconductors with no atom heavier than tellurium, r²SCAN's split-off energies were typically 5% under the measured ones (in Carrier and Wei, arXiv:cond-mat/0403409), while its gaps are usually too narrow, and its spin splittings have had only one test against measurement (Sakano et al., arXiv:1205.3005)."}, "notes": ["The bands, and so the gap, were made self-consistent with spin–orbit coupling, with no atom moved.", "The crystal has an inversion, which with time reversal keeps every level twofold, so no band's spins are split.", "Coordinates of k are in the reciprocal axes of the conventional cell.", "The remaining notes are on the crystal's structure and ground state.", "The gap in r²SCAN+rVV10 is typically 20 to 30% too narrow, by our tests."], "structure": {"cell": {"a": 6.612, "b": 6.616, "c": 8.652, "beta": 103.23}, "sites": [["Na", "2e", 0.2277, 0.25, 0.0363], ["Ba", "2e", 0.2226, 0.25, 0.5376], ["P", "2e", 0.7986, 0.25, 0.7263], ["S", "2e", 0.5775, 0.25, 0.8531], ["S", "2e", 0.6813, 0.25, 0.4822], ["S", "4f", 0.0123, 0.5027, 0.2238]], "relaxed_in": "r²SCAN+rVV10", "starting_structure": "a calculated one from the Open Quantum Materials Database"}, "values": {"r²SCAN_gap_without_the_coupling_eV": 2.71, "r²SCAN_gap_with_the_coupling_eV": 2.71, "valence_top_at": "near k = (0.42, 0, 0.33)", "conduction_bottom_at": "zone-boundary point k = (0.5, 0, 0)", "valence_spin_splitting_meV": 0, "valence_spin_splitting_coefficient_α_eV_Å": 0, "conduction_spin_splitting_meV": 0, "conduction_spin_splitting_coefficient_α_eV_Å": 0}, "ground_state": {"method": "r²SCAN+rVV10", "program": "dft", "energy_above_hull_meV_per_atom": 30, "magnetic_order": "none"}, "notes_on_the_results": {"notes": ["Without the coupling, neither edge is a threefold level that lies clear of the other bands, so no split-off energy is given."]}, "run_times": {"this_property": ["r²SCAN single point, 2 runs (14 atoms): 10 s (30 k-points) and 42 s (96 k-points) on 4 vCPUs (Intel Xeon).", "r²SCAN single point with band energies, 2 runs (14 atoms, 30 k-points): 6 s (bands at 38 k-points) and 28 s (bands at 85 k-points) on 16 vCPUs (Intel Xeon).", "r²SCAN+SOC single point with band energies (14 atoms, 30 k-points, with a search for the band edges over many further k-points): 17 s on 16 vCPUs (Intel Xeon).", "Together these used 17 vCPU-minutes."]}}